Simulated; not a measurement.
{"film": "amorphous In–Ga–Zn oxide (In:Ga:Zn = 2:2:1)", "defect": "one added H", "method": "Plane-wave PAW DFT in VASP 6.6.1, with the potentials In_d, Ga_d_GW, Zn, O and H, at 450 eV, in a periodic amorphous cell of about 72 metal atoms, made self-consistent at the one k-point (¼, ¼, ¼). Each run begins with a rough one in PBEsol, which in a charged cell gives a BRMIX warning, as it starts from neutral atoms. Every run is a single point at a structure that r²SCAN relaxed in our DFT code, in a cell that a learned potential had quenched. A defect's structure is a minimum from a search about one site. It needn't be the lowest there, nor its charge the stable one. The cell has one defect for about 100 O, and a uniform background cancels any charge. Its O are matched to the perfect film's by the least movement, which also names any vacant site, and a distance from the defect is from the nearest of that site and its H. r²SCAN and LAK are meta-GGAs, and HSE06 is a screened hybrid. A quadrupole coupling, as NMR sees it, is C_Q = eQV_zz/h, where V_zz is the largest principal value in size of the electric field gradient at the nucleus, with the atoms at rest and no spin. η is that tensor's asymmetry, from 0 to 1, and near 1 the sign of C_Q means little. Q is 2.85783 for ²H, −25.58 for ¹⁷O, 772 for ¹¹⁵In, 107 for ⁷¹Ga and 122 for ⁶⁷Zn, in mb (Pyykkö, Mol. Phys. 116, 1328, 2018), the last good to 8%. The cores are frozen, so their polarisation is left out. The atoms described are any H, any hydroxyl's O, the nearest metal to any H on metal and, where electrons are trapped, the nearby metal or pair of metals whose spheres gain most s electrons in r²SCAN. Beside an H, those must also match the metals that hold the electrons in our DFT code. If that leaves no O or no metal, the most changed one is added, which is that within 4 Å whose 1s level the defect moves most, up or down. In, Ga and Zn count as bonded to O within 2.65, 2.35 and 2.5 Å, and to H within 2.45, 2.2 and 2.25, and H to O within 1.3.", "film's_making": "The film is modelled by 8 cubic, periodic and stoichiometric cells of 168 atoms, with no surface and no hydrogen of their own. A learned potential cooled each from a melt, at 10 K/ps from 1,900 to 700 K, at no pressure. r²SCAN relaxed the cells to zero pressure, though a cube keeps a shear stress of about 1 GPa, and aged them: it put a vacancy (neutral, and +2) or a proton at each O, or a hydride beside each metal atom, relaxed, undid that and relaxed again, and kept any form that was over 0.04 eV lower with no O–O or metal–metal bond. A wider search can still find lower ones. A sputtered or ALD film isn't made so, and its structure may differ.", "known_errors": "Against PySCF's r²SCAN with all electrons in 11 small molecules, the gradients at In, Ga and Zn were on average 10 to 12% too small with the usual potentials, and 2 to 4% with semicore ones, which free the next s and p shells. With either they were about 4% too small at O, and 3% too large at H. In four cells of amorphous InGaZnO₄, semicore potentials raised In's by 10%, Ga's by 9% and Zn's by 4%. No value here is corrected for that. In five defects' cells with the usual potentials, a cutoff of 600 eV or four k-points moved an element's in r²SCAN by under 1% on average. No larger cell was tried, and no second code has repeated a film.", "lab_check": "Against seven measured couplings of Zn, Ga and O in crystalline oxides and hydroxides, r²SCAN's median miss was 20%, which misses our bar of 15%, LAK's 20% and HSE06's 18%. r²SCAN's were 20 to 26% too small at three Ga, 43% at the one Zn, and up to 17% too large at three O. With semicore potentials, which we tried afterwards, its median miss was 18%. We found none at In or H, or in a film.", "series": "Quadrupole couplings: added H atoms in amorphous In–Ga–Zn oxide (In:Ga:Zn = 2:2:1)", "cell": {"name": "cell 1, site 137", "atoms_with_no_defect": "In28 Ga28 Zn14 O98", "side_Å": 12.92, "film's_density_g/cm³": 5.88}, "charge": "−1", "hydrogen_is": "H on metal", "atoms_within_4_Å_of_the_defect_or_described_below,_by_their_numbers_in_this_cell,_xyz_in_Å": "H 168: 0.00 0.00 0.00; In 10: -1.09 1.03 1.16; In 7: 1.72 -0.82 0.14; O 142: 0.85 -2.12 -1.28; O 143: -0.02 2.68 0.22; O 153: -1.64 -0.90 2.02; O 137: -2.56 1.00 -0.41; O 152: 2.48 1.08 0.69; O 115: 1.37 -1.36 2.18; Zn 58: 0.56 2.45 -1.58; O 132: 0.99 1.03 -2.81; O 127: 0.36 1.65 2.66; Ga 45: 1.53 2.50 1.48; O 93: 2.96 -0.35 -1.65; In 13: -0.97 -3.07 -1.19; In 0: 1.66 -1.27 -3.00; In 6: -0.29 -2.17 2.98; Ga 46: -2.45 1.86 -2.07; Ga 28: -3.08 -1.66 1.22; O 113: -2.79 -2.45 -0.43; In 3: 1.90 0.38 3.35; O 85: -0.01 -3.84 0.82", "about_this_form": ["This form came from a search for H on metal, which usually isn't the lowest at this charge: in r²SCAN a hydroxyl beside a metal–metal bond is often lower."], "nuclei": [{"nucleus": "²H of atom 168", "is": "an H on metal", "neighbours_(and_how_many_O_each_metal_has)": "In at 1.89 Å (5 O), In at 1.92 Å (5 O); nearest O at 2.62 and 2.69 Å", "C_Q_MHz": {"r²SCAN": 0.06, "LAK": 0.062, "HSE06": 0.061}, "η": {"r²SCAN": 0.2, "LAK": 0.19, "HSE06": 0.2}}, {"nucleus": "¹⁷O of atom 143", "is": "the most changed O within 4 Å", "neighbours_(and_how_many_O_each_metal_has)": "Zn at 1.91 Å (4 O), Ga at 2.00 Å (5 O), Zn at 2.06 Å (5 O), In at 2.18 Å (5 O)", "from_the_defect_Å": 2.69, "in_the_perfect_film": "Zn at 1.91 Å (4 O), Ga at 2.00 Å (5 O), In at 2.12 Å (5 O), Zn at 2.14 Å (5 O)", "moved_from_there_Å": 0.17, "in_the_perfect_film_in_r²SCAN": {"C_Q_MHz": 1.96, "η": 0.79}, "C_Q_MHz": {"r²SCAN": 2.17, "LAK": 2.08, "HSE06": 2.22}, "η": {"r²SCAN": 0.41, "LAK": 0.4, "HSE06": 0.41}}, {"nucleus": "¹¹⁵In of atom 10", "is": "the nearest metal to an H on metal", "neighbours": "O at 2.15, 2.18, 2.18, 2.18 and 2.31 Å; H at 1.89 Å; nearest metal Ga at 3.02 Å", "from_the_defect_Å": 1.89, "in_the_perfect_film": "O at 2.12, 2.13, 2.13, 2.15 and 2.18 Å; nearest metal Ga at 3.04 Å", "moved_from_there_Å": 0.29, "in_the_perfect_film_in_r²SCAN": {"C_Q_MHz": 296, "η": 0.11}, "C_Q_MHz": {"r²SCAN": 101, "LAK": 97, "HSE06": 107}, "η": {"r²SCAN": 0.29, "LAK": 0.28, "HSE06": 0.29}}], "other_atoms_within_4_Å": {"columns": "the atom (and its neighbours), its distance from the defect in Å, C_Q in MHz in the perfect film in r²SCAN, the same here in r²SCAN, LAK and HSE06, and η here in r²SCAN", "rows": ["In 7 (5 O and 1 H, was 5 O) 1.92 310 -174 -172 -185 0.91", "O 142 (In3) 2.62 4.92 4.85 4.45 5.12 0.35", "O 153 (In2Ga) 2.75 5.05 4.74 4.46 4.95 0.09", "O 137 (InGa2) 2.77 5.13 5.17 4.77 5.40 0.32", "O 152 (In2Ga) 2.79 -4.28 -3.98 -3.79 -4.09 0.90", "O 115 (In4, was In3) 2.91 4.54 3.85 3.64 4.03 0.72", "Zn 58 (4 O) 2.97 -22.4 -26.4 -26.8 -27.7 0.82", "O 132 (In2Zn2) 3.15 3.02 2.86 2.64 3.01 0.07", "O 127 (In2Ga) 3.15 2.76 2.75 2.46 2.92 0.45", "Ga 45 (5 O) 3.28 -18.2 -18.5 -18.5 -19.0 0.92", "O 93 (In3Ga) 3.41 4.07 3.76 3.51 3.96 0.43", "In 13 (5 O) 3.44 -91 -132 -133 -140 0.46", "In 0 (5 O) 3.66 -224 -220 -219 -233 0.42", "In 6 (4 O) 3.69 -285 -286 -284 -301 0.83", "Ga 46 (4 O) 3.71 -18.2 -17.9 -17.8 -18.6 0.56", "Ga 28 (4 O) 3.71 12.9 -10.6 -10.5 -10.9 0.89", "O 113 (In2Ga) 3.74 3.47 3.99 3.68 4.16 0.74", "In 3 (5 O) 3.87 227 232 230 240 0.66", "O 85 (In2Ga) 3.92 -3.68 -3.61 -3.47 -3.74 0.60"]}, "run_times": ["r²SCAN ground state, with core levels and field gradients, in VASP, 2 runs (168 to 169 atoms): 613 to 822 s each on 16 vCPUs (AMD EPYC, Intel Xeon).", "LAK ground state, with core levels and field gradients, in VASP (169 atoms): 1,109 s on 16 vCPUs (AMD EPYC).", "HSE06 ground state, with core levels and field gradients, in VASP (169 atoms): 3,840 s on 16 vCPUs (AMD EPYC)."]}